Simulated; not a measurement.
{"property": "adsorption energy", "adsorbate": "AlCl3", "adsorbate_name": "aluminium trichloride", "adsorbate_formula": "AlCl3", "surface": "bare Cu(100)", "series": ["Adsorption of the methylaluminium chlorides on bare Cu(100), changing the number of Cl", "Adsorption of compounds of Al on bare Cu(100), changing the ligands", "Adsorption of AlCl3 on bare Cu, changing the face"], "definition": "The energy of the slab with one adsorbate, less those of the relaxed clean slab and the free adsorbate, so that a negative one means binding. It has no zero-point, thermal or spin–orbit term.", "method": "Plane-wave PAW DFT, with a dipole correction and Gaussian smearing of 0.2 eV, extrapolated to none. r²SCAN+rVV10 relaxed the slabs at a cutoff of 570 eV with a shifted 2×2 mesh, and their energies are single points with a shifted 4×4 mesh. rev-vdW-DF2 and vdW-DF2 each relaxed the lowest structure and its references again, with no search of its own (so a looser form may be lower in it) and with the slab scaled to its own lattice, at 510 eV (570 for vdW-DF2). The free adsorbate is in a box, at Γ with 0.01 eV of smearing. The DFT code's cutoffs are the middle of a smooth edge, and its single points have its search for lower electronic states. The slab's runs have no spin.", "slab": "The slab was cut from the bulk crystal, with 4 atomic layers. The lowest 2 are held at the bulk's places. Its cell has 64 Cu, and one adsorbate on one side, which is 0.99 per nm².", "search": "The learned potential PET-MAD with D3 and another learned potential proposed poses from 208 starts and 48 further moves. DFT took a few steps in 10 trials, and went on to relax 4. The search was for the whole molecule, and didn't look for its reactions, whose products may lie much lower. Starts were put in contact, so a barrier may lie between the gas and a structure here.", "known_errors": "Against 16 measured energies of NH₃ and small organic molecules on Cu, Ag, Au and Pt, r²SCAN+rVV10 failed our check. It missed them by 0.22 eV on average (31% of their mean), always binding too strongly, and changes between like cases by 0.22 eV (42%). The other methods' errors in the energies were 11% in rev-vdW-DF2, 34% in vdW-DF2 and 55% in RPBE (4 cases). None of those adsorbates had Al or Cl. Against the RPA on its own structures, on Cu, Ru, Mo and TiN, r²SCAN+rVV10 bound molecules more strongly by 0.42 eV on average (44%, in 38 cases), and atoms and radicals by 0.45 eV (12%, in 17). rev-vdW-DF2 did so by 21% and 13%. In 70 random cases, two searches that were at least as thorough as this one differed by over 0.05 eV in five (by up to 1.2 eV, or about 50%), and in a sixth only one of them found a minimum with the molecule whole. So a lower structure is missed in a few per cent or more. In 25 cases, 1.3 to 2 times the area moved the energy by 0.02 eV on average (1%), and 0.19 at most. On ten metallic faces two more held layers moved CO's and O's energies by 0.06 eV on average (2%), and by 0.13 at most.", "notes": ["The energies count from a single molecule, but its vapour can be largely dimers or larger clusters, from which it would bind less strongly."], "adsorption_energy_eV": {"r²SCAN+rVV10": -1.91, "rev-vdW-DF2": -1.52, "vdW-DF2": -0.84}, "agreement": "The 3 functionals agree on the sign. They span 1.07 eV, or 56% of r²SCAN+rVV10's value.", "the_same_from_half_of_Al2Cl6_eV": {"r²SCAN+rVV10": -1.19, "rev-vdW-DF2": -0.89, "vdW-DF2": -0.35}, "log10_of_the_desorption_rate_per_s": {"about": "Only an estimate, which takes the binding energy for the barrier. Its prefactor of 1e16 per second is assumed, and could be off by two or three powers of ten. Each 0.1 eV of error in the energy is about another, and r²SCAN+rVV10 mostly binds too strongly, so the true rate is probably higher, and may lie outside the range. A reaction may come first.", "150 °C": {"r²SCAN+rVV10": -7, "range_over_the_functionals": [-7, 6]}, "300 °C": {"r²SCAN+rVV10": -1, "range_over_the_functionals": [-1, 9]}}, "in_r²SCAN+rVV10": {"geometry": {"about": "A bond here is a distance within 0.4 Å of the sum of two covalent radii, or 0.3 Å with H.", "binding": "2 of its Cl are each bonded to 1 Cu of the surface; its Al is bonded to 4 Cu of the surface.", "bonds_to_the_surface": {"adsorbate Cl (which had bonds to 1 Al) to surface Cu": {"ang": [2.4, 2.41], "bond_index_ICOBI": [0.13, 0.13]}, "adsorbate Al (which had bonds to 3 Cl) to surface Cu": {"ang": [2.62, 2.63, 2.69, 2.69], "bond_index_ICOBI": [0.24, 0.24, 0.15, 0.15]}}, "height_of_its_lowest_Al_over_the_outermost_Cu_ang": 2.01, "its_most_changed_bonds_free_and_adsorbed_ang": {"Al–Cl": [[2.066, 2.229], [2.066, 2.229], [2.066, 2.119]]}, "angles_free_and_adsorbed_deg": {"at its bonded Al": [[120.0, 120.0, 120.0], [100.7, 110.8, 110.8]]}, "largest_move_in_the_slab_but_for_H_ang": {"Cu": 0.1}, "shortest_distance_to_its_periodic_images_ang": 6.64}, "parts_of_the_energy_eV": {"straining_the_slab": 0.06, "straining_the_adsorbate": 1.33, "joining_the_two_in_those_shapes": -3.3}, "rVV10's_term_within_the_whole_eV": -0.45, "bader_charges_e": {"net_on_the_adsorbate's_atoms": -0.21, "at_its_closest_bonds_before_and_after": {"adsorbate Cl (which had bonds to 1 Al)": [-0.81, -0.75], "adsorbate Al (which had bonds to 3 Cl)": [2.44, 2.11], "surface Cu": [-0.02, 0.08]}}, "dipole_of_the_free_adsorbate_debye": 0.0, "work_function_clean_and_covered_eV": [4.66, 5.27], "d_band_centre_of_the_clean_site_from_the_fermi_level_eV": {"Cu": -2.5}, "vibrations": {"about": "Harmonic and unscaled. The slab is fixed but for atoms bonded to the adsorbate (unless 6.5 or more times as heavy as their partner), so some modes are partly the slab's. The zero-point change is with all of it fixed. The adsorbed list has only modes with over 12% of their kinetic energy on the adsorbate. Modes against the surface are rough, and those under 100 cm⁻¹ aren't listed.", "free_per_cm": [626, 624, 385, 200, 146, 145], "adsorbed_per_cm": [510, 394, 343, 227, 197, 192, 171, 137, 125, 112, 105], "change_of_zero_point_energy_on_adsorption_eV": 0.0}, "other_relaxed_structures": [{"binding": "Its Al is bonded to 3 Cu of the surface; 1 of its Cl is bonded to 1 Cu of the surface; 1 of its Cl is bonded to 2 Cu of the surface.", "closest_bonds": ["adsorbate Al (which had bonds to 3 Cl) to surface Cu, 2.41 Å", "adsorbate Cl (which had bonds to 1 Al) to surface Cu, 2.42 Å"], "energy_from_the_same_zero_eV": -1.87}, {"binding": "Its Al is bonded to 3 Cu of the surface; 2 of its Cl are each bonded to 1 Cu of the surface.", "closest_bonds": ["adsorbate Al (which had bonds to 3 Cl) to surface Cu, 2.41 Å", "adsorbate Cl (which had bonds to 1 Al) to surface Cu, 2.46 Å"], "energy_from_the_same_zero_eV": -1.86}], "structure": {"about": "In Å, from the slab's nearest atom, with z along the outward normal.", "cell_ang": [[10.07, 0.0, 0.0], [0.0, 10.07, 0.0], [0.0, 0.0, 26.0]], "adsorbate": ["Al -1.38 -1.29 1.92", "Cl -0.03 0.43 2.37", "Cl -3.05 -1.29 3.21", "Cl -0.03 -3.01 2.36"], "nearest_atoms_of_the_slab": ["Cu 0.00 0.00 0.00", "Cu 0.00 -2.57 0.00", "Cu -2.52 -2.51 -0.10", "Cu -2.52 -0.06 -0.10", "Cu 0.01 -5.09 -0.10", "Cu 0.01 2.52 -0.10", "Cu 2.55 -0.02 -0.10", "Cu 2.55 -2.55 -0.10", "Cu -1.22 -1.29 -1.82", "Cu -5.03 -2.54 -0.10"]}}, "as_the_other_functionals_relaxed_it": {"rev-vdW-DF2": {"lattice_longer_by_percent": 1.3, "bond_from_its_Cl_to_Cu_ang": 2.43}, "vdW-DF2": {"lattice_longer_by_percent": 5.4, "binding": "Its Al is bonded to 2 Cu of the surface; 2 of its Cl are each bonded to 1 Cu of the surface.", "bond_from_its_Al_to_Cu_ang": 2.66}}, "orbital_levels_from_the_vacuum_eV": {"about": "An empty level within 1.2 eV of the vacuum is left out.", "r²SCAN+rVV10": {"free_adsorbate": {"highest_filled": -8.32, "lowest_empty": -1.8}}}, "runs_below": "They are those on the slab with its adsorbate, and any that ran out of memory. The references' had like inputs, and are left out with their warnings. The first steps were stopped after six on purpose, which the DFT code can call a failure.", "run_times": ["relaxations with a learned potential, and not DFT (68 atoms): 16 s on one shared H100.", "search for poses with the learned potential PET-MAD-S 1.6.0 and D3 (68 atoms): 731 s on 16 vCPUs (Intel Xeon).", "r²SCAN+rVV10 first steps from several poses in the DFT code, 3 runs (68 atoms): 478 to 669 s each on 8 vCPUs (AMD EPYC).", "r²SCAN+rVV10 relaxation, 3 runs (68 atoms): 63 to 288 s each on 8 vCPUs (AMD EPYC).", "r²SCAN+rVV10 forces at displaced structures, for vibrations, in the DFT code (68 atoms): 3,019 s on 8 vCPUs (AMD EPYC).", "r²SCAN+rVV10 single point, 3 runs (68 atoms): 184 to 418 s each on 16 vCPUs (AMD EPYC).", "rev-vdW-DF2 relaxation (68 atoms): 118 s on 8 vCPUs (AMD EPYC).", "rev-vdW-DF2 single point (68 atoms): 62 s on 16 vCPUs (AMD EPYC).", "vdW-DF2 relaxation (68 atoms): 535 s on 8 vCPUs (Intel Xeon).", "vdW-DF2 single point (68 atoms): 76 s on 16 vCPUs (AMD EPYC)."]}